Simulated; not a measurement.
{"formula": "C14H11N3O2", "space_group": "P-1", "property": "band gap", "method": {"name": "HSE06, without phonons or spin–orbit coupling, but for the values that name the coupling", "program": "dft", "known_error": ""}, "notes": ["Coordinates of k are in the reciprocal axes of the conventional cell."], "values": {"band_gap_eV": 2.94, "gap_type": "indirect, but nearly direct", "valence_top_at": "zone-boundary point k = (0.5, 0.5, 0)", "conduction_bottom_at": "zone-boundary point k = (0.5, 0, 0)", "least_direct_gap_eV": 2.96, "least_direct_gap_at": "zone-boundary point k = (0.5, 0.5, 0)", "band_gap_with_spin_orbit_eV": 2.94}, "structure": {"cell": {"a": 7.716, "b": 8.264, "c": 9.827, "alpha": 84.89, "beta": 82.41, "gamma": 71.36}, "sites": [["C", "2i", 0.0231, 0.3999, 0.1739], ["C", "2i", 0.0515, 0.2881, 0.0694], ["C", "2i", 0.0904, 0.7687, 0.9576], ["C", "2i", 0.0998, 0.7669, 0.3945], ["C", "2i", 0.1177, 0.9195, 0.3322], ["C", "2i", 0.1472, 0.5427, 0.7489], ["C", "2i", 0.2514, 0.6201, 0.3774], ["C", "2i", 0.2609, 0.708, 0.8817], ["C", "2i", 0.282, 0.9263, 0.255], ["C", "2i", 0.2928, 0.5945, 0.777], ["C", "2i", 0.4148, 0.6295, 0.2984], ["C", "2i", 0.4341, 0.781, 0.2365], ["C", "2i", 0.4399, 0.3646, 0.3805], ["C", "2i", 0.4755, 0.82, 0.5875], ["H", "2i", 0.0262, 0.2402, 0.5451], ["H", "2i", 0.0031, 0.0365, 0.3434], ["H", "2i", 0.0734, 0.8552, 0.0385], ["H", "2i", 0.135, 0.4417, 0.1966], ["H", "2i", 0.1849, 0.2443, 0.0102], ["H", "2i", 0.1681, 0.4618, 0.6631], ["H", "2i", 0.291, 0.047, 0.2073], ["H", "2i", 0.3392, 0.8468, 0.5539], ["H", "2i", 0.4626, 0.8982, 0.6746], ["H", "2i", 0.4353, 0.142, 0.4953], ["H", "2i", 0.4403, 0.2125, 0.8243], ["O", "2i", 0.3679, 0.9206, 0.9357], ["O", "2i", 0.4396, 0.336, 0.0777], ["N", "2i", 0.2726, 0.4539, 0.4275], ["N", "2i", 0.4073, 0.7683, 0.9152], ["N", "2i", 0.4662, 0.5365, 0.6985]], "relaxed_in": "r²SCAN+rVV10", "starting_structure": "a measured one from the Crystallography Open Database"}, "ground_state": {"method": "r²SCAN+rVV10", "program": "dft", "energy_above_hull_meV_per_atom": 316, "band_gap_eV": 2.11, "magnetic_order": "none"}, "notes_on_the_results": {"notes": ["Spin–orbit coupling doesn't change the gap in r²SCAN on this structure, and so is taken not to change HSE06's."]}, "run_times": {"this_property": ["HSE06 single point with band energies (60 atoms, 18 k-points, bands at 6 k-points): 28 s on 32 vCPUs (Intel Xeon).", "r²SCAN single point, 2 runs (60 atoms): 6 s (18 k-points) and 16 s (72 k-points) on 16 vCPUs (AMD EPYC).", "r²SCAN single point with band energies, 3 runs (60 atoms, 18 k-points): from 11 s (bands at 15 k-points) to 27 s (bands at 95 k-points) on 16 vCPUs (AMD EPYC), summing to 56 s.", "r²SCAN+SOC single point with band energies (60 atoms, 18 k-points, with a search for the band edges over many further k-points): 25 s on 16 vCPUs (AMD EPYC).", "Together these used 42 vCPU-minutes.", "Of these, the runs added for a study of the band edges with spin–orbit coupling (methods run: r²SCAN, r²SCAN+SOC) used 27 vCPU-minutes.", "A calculation may also rest on runs that weren't added for it."]}}